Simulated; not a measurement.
{"material": "amorphous Ti₀.₉Zr₀.₁O₂ on monolayer MoS₂", "family": "amorphous insulators on monolayer channels", "design": {"channel": "MoS2", "host": "Ti", "guest": "Zr", "share": 0.1, "nitrogen": 0}, "what": "band alignment of amorphous Ti₀.₉Zr₀.₁O₂ and monolayer MoS₂, as the mean of 15 stacks", "method": "A stack is periodic, with one perfect trigonal prismatic sheet of 12 formula units between the two faces of a film of the insulator. The film was melted and quenched alone by the learned potential PET-MAD, with every mass set to 25 u, and four hydrogens on each face, which extra anions balance (two H₂O in an oxide). Restraints kept it within 21 Å, the anions apart, and each hydrogen on an anion near its face. That potential, with D3's dispersion, laid the sheet on the film and set the stack's height. Then r²SCAN+rVV10 relaxed its atoms for up to about eight steps at Γ, and r²SCAN at one other k-point lined up the sheet and the film's middle by the potentials at their atoms. The insulator's edges are medians over 6 cells of the glass alone, which PET-MAD quenched and r²SCAN relaxed. They are from PBE0 with 1/ε∞ of exact exchange, in one snapshot of PET-MAD's zero-point and 300 K vibrations. The sheet is cut from the 2H crystal, as r²SCAN+rVV10 relaxes that. Its edges are the free sheet's in HSE06, each moved as spin–orbit coupling moves r²SCAN's. The code is our DFT code, but for the crystal, the spin–orbit shifts and the glass's ε∞, which are VASP's. VASP is version 6.6.1, in our patched build r9 for the channel, and our patched build r10 for the permittivity. Stacks and cells of the glass are tested by their structures, with limits of our own, and those that fail are left out of the means. A stack fails if its film flew apart in the melt, if its film is polarised, if it holds a molecule of N₂, or if it partly crystallised. A cell of the glass fails for either of the last two reasons, and also counts as partly crystallised if neighbouring cations' bond-order vectors q₆ overlap by over 0.5 on average. One with a bond between two anions is also run in r²SCAN on 2×2×2 k-points, and fails unless it has a gap of at least 0.5 eV there. Any that fail several tests are counted under only one. The method's own check against measurements was made without these tests. A film counts as polarised if its ions' formal charges, such as −2 for O, add up to a dipole of over 15 e Å, or if its potential varies by over 1 eV with depth. That potential is r²SCAN's at the atoms, less the bulk glass's, averaged over each of six layers 3 Å deep, and without the part that the two surfaces share in the median of this design's films. In 2 of the 6 cells of the glass that count, the conduction edge passes over a different number of empty levels in the snapshot than at rest, so its shift with the vibrations is partly a change of level. PET-MAD gives forces in two ways, as the gradient of its energy and by a quicker direct prediction, which needn't agree with it. The glass alone was quenched with the gradient. The stacks, and the glasses in the method's own check against measurements, were quenched with the direct forces. The optical permittivity is from r²SCAN in VASP.", "check_against_measurements": {"summary": "This method failed its check, against 20 barriers for holes by photoemission on MoS₂ and WS₂ of one or more layers. A change of insulator was 1.31 eV off (root mean square), where 0.5 was allowed and predicting no change gives 1.28. The values were 1.0 eV off, and the worst, one each of TiO₂ and ZnO, 2.5 eV. Three changes of channel on silica were 0.95 eV off, against 0.57. Six conduction edges by internal photoemission were from 0.4 eV too low to 1.4 eV too high. These figures are from before hydrogen was tethered to the anions in the melt. The channel's gap, which the barrier for electrons subtracts, is unchecked, as are the density, the permittivity and the bonds.", "properties": {}}, "caveats": ["A stack has a gap if r²SCAN gives it over 0.3 eV at its one k-point. The others are averaged in, and the mean is unsound if they are the majority.", "By our own rule, a cell is partly crystallised if its cations' strongest Bragg peak is over half a perfect crystal's. Glassy ones have 0.15 to 0.4 of it, and some lie between.", "The hybrid's gaps of these glasses can miss those of real films by about 2 eV either way. Silica's is 9.9 eV against a measured 8.9 (Afanas'ev and Stesmans, 2000).", "The quick quench leaves defects in some films, such as molecules of water, or silicon with under four anions."], "caution": "Some of these results are doubtful; see the notes after them.", "against_photoemission": "This very pair wasn't compared. In the check's TiO₂ on monolayer MoS₂, the barrier for holes is within 0.1 eV of one group's measured value. In the check's TiO₂ on multilayer MoS₂, the barrier for holes is 2.49 eV above one group's measured value. Those two groups' measurements conflict by about 2.5 eV, once the calculated change with thickness is allowed for. This design may miss by another amount.", "percent_of_stacks_with_a_gap": 100.0, "channel_gap_ev": 2.088, "values": {"electron_barrier_ev": 0.422, "hole_barrier_ev": 2.086, "insulator_gap_ev": 4.596, "density_g_cm3": 3.494, "optical_permittivity": 4.691}, "standard_errors_of_sampling": {"electron_barrier_ev": 0.063, "hole_barrier_ev": 0.082, "insulator_gap_ev": 0.09, "density_g_cm3": 0.055, "optical_permittivity": 0.083}, "standard_deviation_between_stacks_ev": 0.152, "with_the_glass_edges_from": {"r2scan": {"electron_barrier_ev": -0.309, "hole_barrier_ev": 1.425}, "hse06": {"electron_barrier_ev": 0.238, "hole_barrier_ev": 2.067}, "dielectric_dependent_pbe0_at_rest": {"electron_barrier_ev": 0.471, "hole_barrier_ev": 2.232}}, "tests_of_the_structures": {"stacks": {"calculated": 15, "passed": 15}, "cells_of_the_glass": {"calculated": 6, "passed": 6}}, "estimate_for_four_sheets": {"how": "No such stack was calculated. Four free sheets' edges are placed by the potentials at their outermost sheet's atoms, in the monolayer's line-up. They are from a 6×6 k-mesh, which can widen the gap by about 0.1 eV.", "electron_barrier_ev": 0.43, "hole_barrier_ev": 2.626, "channel_gap_ev": 1.541}, "definitions": "The barrier for holes is the channel's valence edge less the insulator's, and that for electrons is the insulator's conduction edge less the channel's. By our own rule, the glass's valence edge passes over one filled level for every 20 anions, which in oxides usually puts it 0.2 to 0.7 eV under the highest, and with nitrogen can put it further. Its conduction edge passes over up to as many empty levels that are spread over fewer than ten atoms.", "notes_on_the_results": {"caveats": ["The barriers rest on the dipoles of the film's faces, which the potential and the assumed amount of hydrogen set, and the standard errors leave that out. The potential feels no long-range field, and nothing keeps a film unpolarised. So a stack's barriers are for the film's middle, between faces whose own can differ by up to 1 eV in the stacks that count. An insulator that is grown on a sheet may meet it quite differently, and its screening of the sheet's gap isn't included."]}, "run_times": ["r²SCAN and HSE06 on the channel in our DFT code, 2 runs (3 to 12 atoms): 8 to 30 s each on 16 vCPUs (AMD EPYC, Intel Xeon).", "melt and quench of the film with PET-MAD, 16 runs (126 atoms): 878 to 4,429 s each on 4 vCPUs (AMD EPYC, Intel Xeon).", "relaxation of the sheet on the film with PET-MAD and D3, 16 runs (162 atoms): 410 to 1,611 s each on 4 vCPUs (AMD EPYC, Intel Xeon).", "r²SCAN+rVV10 relaxation of the stack in our DFT code, 15 runs (162 atoms): 62 to 128 s each on 16 vCPUs (AMD EPYC, Intel Xeon).", "melt, quench and vibrations of the glass with PET-MAD, on its energy's gradient, 6 runs (102 atoms): 3,658 to 3,861 s each on 4 vCPUs (AMD EPYC).", "r²SCAN relaxation of the glass in our DFT code, 6 runs (102 atoms): 208 to 464 s each on 16 vCPUs (AMD EPYC, Intel Xeon).", "levels of the glass in our DFT code, once with HSE06 and twice with dielectric-dependent PBE0, 6 runs (102 atoms): 257 to 1,268 s each on 16 vCPUs (AMD EPYC, Intel Xeon).", "r²SCAN+rVV10 relaxation of the stack in our DFT code, with no result as it stopped with an error, 2 runs: 146 to 153 s each on 16 vCPUs (AMD EPYC)."]}